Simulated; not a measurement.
{"formula": "BaCrO4", "space_group": "I4_1/a", "property": "band gap", "method": {"name": "HSE06, without phonons or spin–orbit coupling, but for the values that name the coupling", "program": "dft", "known_error": "We have no test on chromates, and in our tests on 35 oxides of other early transition metals with wide gaps, HSE06 lay 1.0 eV above the measured edge of absorption on average."}, "notes": ["The chromate ion also absorbs light below this gap, by an excitation within the ion, so the gap is no edge of absorption.", "HSE06's band edges were sought on its k-mesh, at points where the ground state's bands lie at or near their edges, and where its own levels pointed to a narrower gap. So a place that symmetry doesn't fix is usually taken from those bands, and is only rough.", "Coordinates of k are in the reciprocal axes of the conventional cell."], "caution": "The crystal's structure or ground state is in some doubt; see the notes after the results.", "structure": {"origin_choice": 2, "cell": {"a": 5.33, "c": 13.216}, "sites": [["Ba", "4a", 0, 0.25, 0.125], ["Cr", "4b", 0, 0.25, 0.625], ["O", "16f", 0.0757, 0.0074, 0.6951]], "relaxed_in": "r²SCAN", "starting_structure": "a guess, made by putting other elements into a known structure and scaling its cell"}, "values": {"band_gap_eV": 4.07, "gap_type": "indirect", "valence_top_at": "near k = (0.26, 0.07, 0)", "conduction_bottom_at": "Γ", "least_direct_gap_eV": 4.13, "least_direct_gap_at": "near k = (0.09, 0.09, 0)", "band_gap_with_spin_orbit_eV": 4.07}, "measured": ["Measured on BaCrO4 (Pnma): band gap 2.63 eV.", "Measured on BaCrO4 (Pnma): band gap 2.6 eV.", "Measured on BaCrO4 (Pnma): band gap 2.63 eV (powder, UV-visible diffuse reflectance).", "Measured on BaCrO4 (Pnma): optical gap 2.63 eV (at an unstated temperature)."], "ground_state": {"method": "r²SCAN", "program": "dft", "energy_above_hull_meV_per_atom": 27, "band_gap_eV": 2.94, "magnetic_order": "none"}, "notes_on_the_results": {"notes": ["Spin–orbit coupling doesn't change the gap in r²SCAN on this structure, and so is taken not to change HSE06's.", "The remaining notes are on the crystal's structure and ground state.", "The crystal lies 27 meV per atom above another structure of this formula, one from the Materials Project in space group Pnma."]}, "run_times": {"this_property": ["HSE06 single point with band energies (12 atoms, 75 k-points, bands at 6 k-points): 11 s on 16 vCPUs (AMD EPYC).", "r²SCAN+SOC single point with band energies (12 atoms, 75 k-points, with a search for the band edges over many further k-points): 15 s on 16 vCPUs (Intel Xeon).", "Together these used 6.9 vCPU-minutes.", "Of these, the runs added for a study of the band edges with spin–orbit coupling (methods run: r²SCAN+SOC) used 4.0 vCPU-minutes.", "A calculation may also rest on runs that weren't added for it."]}}